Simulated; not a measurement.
{"formula": "FrCuS3", "space_group": "C2/c", "property": "refractive index and optical absorption", "method": {"name": "r²SCAN+rVV10 by independent particles, moved to HSE06's gap, without excitons, local fields, phonons or spin–orbit coupling", "program": "dft", "known_error": "In our tests on 54 crystals with direct gaps over 1.2 eV, it missed the refractive index measured below the gap by 3% on average, while Abbe numbers were about a quarter too high, and absorption near the edge was often only half the measured."}, "notes": ["Local fields, which are strong in a molecule or a molecular ion, would lower the index most along its bonds, and can halve the birefringence.", "The onsets share the error of HSE06's gap. In our tests on 80 compounds of Cu or Ag, HSE06 missed the measured gap by 0.35 eV on average, and was usually too narrow.", "Coordinates of k are in the reciprocal axes of the conventional cell.", "The remaining notes are on the crystal's structure and ground state.", "Nearly all the compounds of Fr from which the hull is built are copies of like elements' compounds, so a missing competing phase is likelier than usual.", "r²SCAN+rVV10 puts Cu's and Ag's filled d levels too high, so such a compound's gap is typically 0.6 to 1.1 eV too narrow, and can close."], "values": {"refractive_index_at_long_wavelengths": 2.44, "electronic_permittivity": 5.96, "refractive_index_at_589_nm": 2.76, "refractive_index_at_589_nm_by_polarisation": {"along b": 2.51, "at 44° from a": 2.55, "at 22° from c": 3.17}, "birefringence_at_long_wavelengths": 0.51, "birefringence_at_589_nm": 0.661, "abbe_number": null, "onset_of_direct_absorption_at_1_per_μm_eV": 2.21, "onset_above_band_gap_eV": 0.28, "onset_of_direct_absorption_at_10_per_μm_eV": 2.73, "direct_absorption_at_589_nm_per_μm": 0, "efficiency_of_an_ideal_solar_cell_0.5_μm_thick_by_direct_absorption_percent": 15.8}, "structure": {"cell": {"a": 6.073, "b": 13.514, "c": 6.64, "beta": 112.67}, "sites": [["Fr", "4e", 0, 0.0935, 0.25], ["Cu", "4e", 0, 0.7544, 0.25], ["S", "4e", 0, 0.4223, 0.25], ["S", "8f", 0.1526, 0.3378, 0.0721]], "relaxed_in": "r²SCAN+rVV10", "starting_structure": "a guess, made by putting other elements into another crystal's structure, with its cell estimated from like compounds, by learned potentials and a fit to DFT's volumes"}, "ground_state": {"method": "r²SCAN+rVV10", "program": "dft", "energy_above_hull_meV_per_atom": 43, "magnetic_order": "none"}, "notes_on_the_results": {"notes": ["Every transition is moved up by 0.82 eV, which makes the least direct gap 2.14 eV, as in HSE06. The band gap in HSE06 is 1.93 eV, and without phonons nothing is absorbed between the two.", "The transition across r²SCAN+rVV10's least direct gap, at a point near k = (0.31, 0.45, 0.03), is weak: its Kane energy 2|p|²/m is 0.03 eV, as a mean over polarisations. The first transition at that point whose mean Kane energy is 1 eV or more lies 1.05 eV higher.", "Some polarisation reaches 1 per μm at 2.16 eV, and at 2.26 eV all of them do, a spread of 0.10 eV. The first polarisation lies at 50° from a and the last at 26° from c, 89° apart.", "Up to 9 eV, the mean ε₂, smoothed by 0.1 eV, has peaks of 5.9 at 3.4 eV, 5.6 at 5.4 eV and 6.2 at 7.4 eV.", "The mean index rises by 0.3143 from 656 to 486 nm, for an Abbe number of 5.6, which doesn't count, since the crystal absorbs at or near those wavelengths.", "Sunlight (AM1.5G) offers 16.2 mA/cm² above the band gap of 1.93 eV, of which a film 500 nm thick on a mirror, with no reflection at its front, absorbs 10.6 by direct transitions. With only the radiative loss of a perfect absorber with that gap, a film's efficiency would be 15.8%."]}, "run_times": {"this_property": ["HSE06 single point with band energies (10 atoms, 60 k-points, bands at 4 k-points): 28 s on 16 vCPUs (Intel Xeon).", "r²SCAN+rVV10 single point with independent-particle optics, 2 runs (10 atoms, 80 k-points): 2.0 min (1 k-point for the optics, 16 empty bands) and 38 min (47 empty bands, k·p interpolation between the k-points) on 4 vCPUs (Intel Xeon).", "Together these used 2.8 vCPU-hours."]}}